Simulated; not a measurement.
{"formula": "Sc2Co5SnB2", "space_group": "P4/mbm", "property": "plasma frequency and Fermi velocity", "method": {"name": "r²SCAN", "program": "The DFT code and BoltzTraP2 26.3.1", "known_error": "In our tests on 28 metals, its plasma frequencies missed the measured ones by 13% in the median and were mostly too high, most of all in the magnets Fe and FeSn, at 1.7 and 2.6 times the measured."}, "notes": ["BoltzTraP2 interpolated the bands from 106 irreducible k-points. The sums over the Fermi surface are at 300 K, without spin–orbit coupling. The plasma frequency is Drude's, unscreened. All electrons are taken to have one mean free path λ, which isn't calculated. Correlations that make electrons heavier are left out.", "These are the figures of the magnetic order that is given, and can change much with that order.", "The remaining notes are on the crystal's structure and ground state.", "r²SCAN puts the magnetic metals Cr, Fe and Co too low in energy beside many of their compounds, so one that has been made can seem unstable, most of all where that element is among its competing phases.", "r²SCAN can give a metal moments that are too large, or that the real one lacks, and can choose the wrong order."], "caution": "The crystal's structure or ground state is in some doubt; see the notes after the results.", "values": {"plasma_frequency_eV": 2.47, "rms_fermi_velocity_1e5_m_per_s": 3.2, "resistivity_times_mean_free_path_1e-16_ohm_m2": 28.1, "lowest_plasma_frequency_eV": 1.92, "highest_plasma_frequency_eV": 3.31, "resistivity_times_mean_free_path_along_best_axis_1e-16_ohm_m2": 18.7, "resistivity_times_mean_free_path_along_worst_axis_1e-16_ohm_m2": 37.6, "spin_polarisation_of_current_percent": 55}, "structure": {"cell": {"a": 8.86, "c": 3}, "sites": [["Sc", "4g", 0.1768, 0.6768, 0], ["Co", "2c", 0, 0.5, 0.5], ["Co", "8j", 0.0695, 0.2303, 0.5], ["Sn", "2a", 0, 0, 0], ["B", "4g", 0.3821, 0.8821, 0]], "relaxed_in": "r²SCAN", "starting_structure": "a calculated one from the Alexandria database"}, "ground_state": {"method": "r²SCAN", "program": "dft", "energy_above_hull_meV_per_atom": 12, "magnetic_order": "ferrimagnetic", "kind_of_order_is_decided_in_this_method": false}, "notes_on_the_results": {"notes": ["The plasma frequency is 1.92 eV in the ab plane and 3.31 along c, with a root mean square of 2.47.", "The resistivity times λ is 37.6 × 10⁻¹⁶ Ω m² in the ab plane and 18.7 along c, with a harmonic mean of 28.1.", "The mean plasma frequency is 2.18 eV for the majority spin and 1.17 eV for the minority spin, which add in squares. In these sums the two spins have 0.19 and 0.08 states per eV and atom, with root-mean-square velocities of 3.34 and 2.82 × 10⁵ m/s. With one relaxation time, the current's spin polarisation is 55%, in favour of the majority spin.", "The remaining notes are on the crystal's structure and ground state.", "The magnetic order is undecided, since the lowest states are too close to rank with confidence."]}, "run_times": {"this_property": ["r²SCAN single point with band energies, 3 runs (20 atoms, 352 k-points, spin-polarised): from 35 s (bands at 50 k-points) to 84 s (bands at 320 k-points) on 16 vCPUs (AMD EPYC), summing to 2.7 min.", "BoltzTraP2, band interpolation and Boltzmann transport, 2 runs (20 atoms): 4 s (20 bands, 50 irreducible k-points) and 5 s (21 bands, 106 irreducible k-points) on 4 vCPUs (Intel Xeon).", "Together these used 43 vCPU-minutes."]}}